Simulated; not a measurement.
{"formula": "Rb2DyYSe4", "space_group": "P2/m", "property": "relaxed structure and formation energy", "method": {"name": "r²SCAN+rVV10", "program": "our DFT code"}, "notes": ["A learned potential took the relaxation's first steps, and DFT finished it. No distortion of lower symmetry was looked for, except any that an order of spins or orbitals brings, so the crystal may be unstable against one.", "The hull is built from a list of measured and predicted phases of these elements, in the same method. Most of those were relaxed by a learned potential and then loosely by DFT, which in a few left the potential's cell as it was.", "A label such as Rb1 counts that element's sites, in the structure's order.", "The formation energy is relative to bcc Rb, hcp Dy (taken without spin, though weak 5d moments would lower that metal by about 20 meV per atom in r²SCAN with 4f frozen), hcp Y (ferromagnetic in r²SCAN+rVV10, unlike the real metal; the moments lower that metal by about 40 meV per Y atom) and trigonal Se.", "Our list of phases has no other structure of this formula, so none was compared.", "Dy is calculated as trivalent, with its 4f electrons held in the core, so their moment and levels are left out. Its PAW file is pslibrary's, regenerated with an added f projector that was set by agreement with VASP.", "Holding 4f in the core leaves false steps in formation energy from one lanthanide to the next. The energy above the hull mostly cancels these steps. A frozen 4f shell overstates the lanthanides' contraction. In our r²SCAN tests against measured cells, insulators' volumes were typically 2% too large with Pr or Nd and 1 to 2% too small with Dy to Tm, against 0.5% too large with Y, La or Lu.", "The gap in r²SCAN+rVV10 is usually too narrow, but the 4f levels that are left out, above all Pr's and Tb's, can really lie inside a wide gap, and make the real one narrower still."], "values": {"formation_energy_eV_per_atom": -2.042, "energy_above_hull_meV_per_atom": 0, "band_gap_eV": 2.25, "gap_is_direct": true, "least_direct_gap_eV": 2.25, "density_g_per_cm3": 5.1, "volume_Å3_per_atom": 30.06, "magnetic_order_without_4f_moments": "none", "dimensions_of_bonding": 3, "is_polar": false, "nearest_neighbours_Å": {"Dy–Se": 2.88, "Y–Se": 2.88, "Rb–Se": 3.4}, "neighbours": {"Rb1": "6 Se at 3.40 Å [RbSe₆ octahedron, angles 76 to 104°]", "Rb2": "6 Se at 3.40 Å [RbSe₆ octahedron, angles 76 to 104°]", "Dy": "6 Se at 2.88 Å [DySe₆ octahedron, angles 86 to 94°]", "Y": "6 Se at 2.88 Å [YSe₆ octahedron, angles 86 to 94°]", "Se1": "2 Dy at 2.88 Å, 1 Y at 2.88 Å and 3 Rb at 3.40 Å", "Se2": "1 Dy at 2.88 Å, 2 Y at 2.88 Å and 3 Rb at 3.40 Å"}, "lowest_mixture_of_other_formulas": [{"formula": "RbDySe2", "space_group": "R-3m", "share_of_atoms": 0.5, "formation_energy_eV_per_atom": -2.041, "structure_is_by_analogy": true}, {"formula": "RbYSe2", "space_group": "R-3m", "share_of_atoms": 0.5, "formation_energy_eV_per_atom": -2.043, "structure_is_by_analogy": true}], "energy_above_that_mixture_meV_per_atom": 0}, "structure": {"cell": {"a": 7.263, "b": 4.194, "c": 8.258, "beta": 107.05}, "sites": [["Rb", "1a", 0, 0, 0], ["Rb", "1e", 0.5, 0.5, 0], ["Dy", "1f", 0, 0.5, 0.5], ["Y", "1g", 0.5, 0, 0.5], ["Se", "2m", 0.2319, 0, 0.6974], ["Se", "2n", 0.2668, 0.5, 0.3024]], "relaxed_in": "r²SCAN+rVV10", "before_relaxation": {"source": "a calculated one from the Alexandria database", "space_group": "P2/m", "cell": {"a": 7.349, "b": 4.244, "c": 8.359, "beta": 107.02}, "sites": [["Rb", "1a", 0, 0, 0], ["Rb", "1e", 0.5, 0.5, 0], ["Dy", "1f", 0, 0.5, 0.5], ["Y", "1g", 0.5, 0, 0.5], ["Se", "2m", 0.2313, 0, 0.6956], ["Se", "2n", 0.2678, 0.5, 0.3042]]}}, "notes_on_the_results": {"notes": ["Through its 6 Se, Dy shares edges with 2 Dy and 4 Y. Through its 6 Se, Y shares edges with 4 Dy and 2 Y. That count leaves out Rb.", "No moments survive from a start with parallel spins.", "The band gap is direct, at Γ. The conduction bands are as low at the zone-boundary point k = (0.5, 0.5, −0.5), to within 0.01 eV. Here k is in the reciprocal axes of the conventional cell."], "on_the_method": {"known_error": "On compounds with a large volume per atom in our tests, it missed measured formation enthalpies by 0.06 eV per atom and volumes by 1.7% on average. Its competing phases and elements may have used any of our builds. Put on one zero, their energies agreed within 0.13 meV per atom in nine of ten, but about one magnetic run in fifty ended in another state."}}, "run_times": {"relaxation_and_ground_state": ["The learned potential PET-OMat, first guess at the structure, which DFT may not use (8 atoms): 7 s on 4 vCPUs (AMD EPYC).", "Our DFT code, r²SCAN+rVV10 single point, 2 runs (8 atoms): 19 s (168 k-points) and 23 s (36 k-points, spin-polarised) on 4 vCPUs (Intel Xeon).", "Our DFT code, r²SCAN+rVV10 relaxation (8 atoms, 36 k-points, 5 steps): 22 s on 4 vCPUs (Intel Xeon).", "Our DFT code, r²SCAN+rVV10 single point with band energies (8 atoms, 36 k-points, bands at 100 k-points): 6 s on 16 vCPUs (Intel Xeon).", "Our DFT code, r²SCAN+rVV10 single point with band energies (8 atoms, 36 k-points, bands at 30 k-points): 16 s on 4 vCPUs (Intel Xeon).", "Together these used 7.4 vCPU-minutes."]}}